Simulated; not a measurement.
{"formula": "Y2FeB", "space_group": "R3m", "property": "magnetic ordering temperature, exchange couplings and magnons", "method": {"name": "r²SCAN linear response, with a classical Monte Carlo", "program": "The DFT code and UppASD 6.0.2"}, "notes": ["The spins are turned slightly, with all the electrons free to relax, and the energy is mapped on E = −Σ J e·e over pairs of unit vectors, so a positive J favours parallel spins.", "The model leaves out anisotropy, which can hold a collinear order against a small gain.", "The Curie–Weiss temperature is much rougher than an ordering temperature, and can have the wrong sign where couplings compete.", "A coupling's neighbours are the number of such pairs that an atom of its first site has, on average.", "An element's sites are numbered as they come in the structure.", "The remaining notes are on the crystal's structure and ground state.", "r²SCAN puts the magnetic metals Cr, Fe and Co too low in energy beside many of their compounds, so one that has been made can seem unstable, most of all where that element is among its competing phases.", "r²SCAN+rVV10 can give a metal moments that are too large, or that the real one lacks, and can choose the wrong order."], "caution": "Some of these results are doubtful; see the notes after them.", "structure": {"cell": {"a": 3.645, "c": 21.155}, "sites": [["Y", "3a", 0, 0, 0], ["Y", "3a", 0, 0, 0.1751], ["Fe", "3a", 0, 0, 0.4199], ["B", "3a", 0, 0, 0.7554]], "relaxed_in": "r²SCAN+rVV10", "starting_structure": "a calculated one from the Alexandria database"}, "values": {"curie_temperature_K": null, "mean_field_temperature_K": null, "curie_weiss_temperature_K": 312, "model_keeps_the_order": false, "magnon_bandwidth_meV": null, "mean_spins_with_what_they_induce_μB": {"Fe": 1.07}, "chief_couplings": [{"pair": "Fe–Fe", "distance_Å": 3.65, "neighbours": 6, "J_meV": 11.5}, {"pair": "Fe–Fe", "distance_Å": 6.31, "neighbours": 6, "J_meV": -2.9}, {"pair": "Fe–Fe", "distance_Å": 7.29, "neighbours": 6, "J_meV": 6.4}, {"pair": "Fe–Fe", "distance_Å": 7.36, "neighbours": 6, "J_meV": -1.2}, {"pair": "Fe–Fe", "distance_Å": 8.21, "neighbours": 6, "J_meV": -1.4}, {"pair": "Fe–Fe", "distance_Å": 9.64, "neighbours": 12, "J_meV": -1.0}]}, "ground_state": {"method": "r²SCAN+rVV10", "program": "dft", "energy_above_hull_meV_per_atom": 126, "magnetic_order": "ferromagnetic"}, "notes_on_the_results": {"notes": ["In this calculation it is a metal. The moments on Y1 (0.36 μB) and Y2 (0.12 μB) count as induced, and not as spins. Induced moments are by Hirshfeld's partitioning.", "All of one atom's couplings add up to: Fe +80.6 meV. The model fades them out between 12 and 24 Å, and each sum is of the faded ones, though the chief couplings are given whole.", "Cooled in UppASD, the model ends in another collinear order, 2.4 meV per spin below this order. That gain is 5.6% of the cooled state's energy. In that state the Fe–Fe pairs at 7.36 Å that are parallel in this order have a mean cosine of −1.00, and the Fe–Fe pairs at 8.21 Å that are parallel in this order have a mean cosine of −1.00.", "In a classical Monte Carlo (UppASD) the cooled state orders at 218 K, against 330 K in mean field. Since that state isn't the collinear order that was calculated, neither of its temperatures is given as a value. Couplings from small turns may not hold so far from the calculated order, so they suggest only that turning some spins would lower it. Moments this small change their size as they turn, which the model leaves out, so the temperatures may be wrong by a factor of two or more.", "The response is on a k-mesh of 1,323 points, with a smearing of 0.1 eV.", "A metal's distant couplings converge slowly. In our test on 142 metals of up to 16 atoms, by the force theorem, a k-mesh 1.5 times as fine, with the couplings faded out by 36 Å, changed the mean-field temperature by a median 1%. It changed those stiffnesses and magnon speeds that we would give as values by a median 3%, and one in ten by over 14%, and it reversed the order's stability against small turns in 9 of the metals."]}, "run_times": {"this_property": ["r²SCAN single point (4 atoms, 242 k-points, spin-polarised, light settings): 14 s on 4 vCPUs (Intel Xeon).", "r²SCAN single point with exchange couplings (4 atoms, 1,323 k-points, spin-polarised): 4.8 min on 8 vCPUs (Intel Xeon).", "UppASD, classical Heisenberg Monte Carlo temperature scan with the model's ground state (1 spin and 361 couplings per cell, supercells of some thousands of spins): 7.0 min on 2 vCPUs (AMD EPYC).", "Together these used 53 vCPU-minutes."]}}